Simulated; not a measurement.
{"formula": "Bi2NiGaO6", "space_group": "R3", "property": "surface energy and band edges", "of": {"face": "(0 0 0 1)", "terminations": ["Ga, with 3 O at 0.90 Å beneath it as cut", "Bi, with 3 O at 0.64 Å beneath it as cut"]}, "method": {"name": "r²SCAN on a slab, with HSE06 for the band edges that are marked so", "program": "dft", "known_error": "Magnets with a gap are untested, and on ten faces of other crystals ionisation energies were on average 0.8 eV too low in r²SCAN and 0.4 eV off in HSE06, and up to 1.7 and 1.1 too low."}, "notes": ["The slab was started in the crystal's magnetic order, and no other was tried at the face.", "The band edges given are the crystal's own.", "The surface stress is rough: in our test on one face of a metal, it went from 0.8 to 1.9 N/m with the mesh and the thickness.", "The moments are sizes, for each element's outermost atoms, however deep those lie. Each is within a sphere whose radius is about 0.4 of its atom's shortest bond, so a change in that bond at the face changes the value by that alone.", "The slab's two sides differ, so its energy and stress are their means, and any pair of numbers is in the order of the terminations.", "The slab's atoms weren't shaken in DFT, so any distortion that orders the orbitals at the face may have been missed. In our tests with a U on six faces whose ions have a choice of orbitals, shaking lowered two surface energies, by 12 and 23%.", "The slab is bare and stoichiometric. A learned potential (PET-OMat) chose its cut and starting positions, from which r²SCAN relaxed it, with its middle held. A reconstruction may have been missed.", "The remaining notes are on the crystal's structure and ground state.", "r²SCAN can choose the wrong magnetic order, or give one to a crystal that really has none."], "caution": "Some of these results are doubtful; see the notes after them.", "values": {"mean_surface_energy_J_per_m2": 0.83, "ionisation_energy_eV": [4.93, 4.15], "electron_affinity_eV": [4.78, 4.0], "ionisation_energy_hse06_eV": [5.46, 4.58], "electron_affinity_hse06_eV": [4.66, 3.78], "work_function_eV": [4.81, 4.02], "mean_tensile_surface_stress_averaged_over_directions_N_per_m": 0.3, "outer_atoms_move_out_from_slab_middle_A": [{"Ga": -0.61}, {"Bi": 0.17}], "moment_within_spheres_of_topmost_atoms_μB": [{"Ni": 1.63}, {"Ni": 1.68}], "their_moment_within_spheres_in_the_crystal_μB": [{"Ni": 1.66}, {"Ni": 1.66}]}, "structure": {"cell": {"a": 5.503, "c": 13.821}, "sites": [["Bi", "3a", 0, 0, 0], ["Bi", "3a", 0, 0, 0.4949], ["Ni", "3a", 0, 0, 0.2182], ["Ga", "3a", 0, 0, 0.7198], ["O", "9b", 0.0888, 0.7317, 0.2872], ["O", "9b", 0.1003, 0.3481, 0.7852]], "relaxed_in": "r²SCAN", "starting_structure": "a calculated one from the Alexandria database", "slab": {"atoms": 100, "thickness_A": 23.0, "surface_cell": {"a": 5.5, "b": 9.53, "gamma": 90.0}}}, "ground_state": {"method": "r²SCAN", "program": "dft", "energy_above_hull_meV_per_atom": 93, "magnetic_order": "antiferromagnetic", "kind_of_order_is_decided_in_this_method": false}, "notes_on_the_results": {"notes": ["Relaxed in a learned potential, the crystal itself gains a little by distorting, which may have lowered this surface energy by up to 0.04 J/m².", "The slab has no gap. That may be because its faces have states of their own or charge passes between them, but also because its d or f electrons have filled other orbitals than in the crystal, so all its values are doubtful.", "HSE06 was run on a mesh that is coarse for a slab with no gap, so its band edges are less sure.", "The surface stress isn't converged with thickness: a thinner slab gives 0.6 N/m.", "The cut breaks 11.4 Bi–O (2.27 Å) and 11.4 Ga–O (2.07 to 2.08 Å) bonds per nm², for the two new faces together.", "In r²SCAN+U (U = 2.4 eV on Ni) the crystal has a gap of 0.39 eV. Here it's relaxed and cut without the U, which our slabs keep only for closed shells, or for magnets with a clear gap. The slab's d or f electrons may still have settled in other orbitals than the crystal's, which isn't checked directly.", "The values leave out spin–orbit coupling, which takes the crystal's gap from 0.15 to 0.12 eV, and can move both band edges.", "Another cut of this face gives 0.72 J/m², as the mean of its two sides.", "The remaining notes are on the crystal's structure and ground state.", "The magnetic order is undecided, since the states that were compared may fill their orbitals differently.", "In its magnetic order, a distortion shifts atoms by up to 0.01 Å, which is averaged out in the structure that is given.", "Without a U, the gap in r²SCAN of a compound with moments on an open d shell can be several times too narrow."]}, "run_times": {"this_property": ["The learned potential PET-OMat, first guess at the structure, which DFT may not use (20 atoms): 11 s on 4 vCPUs (AMD EPYC).", "The learned potential PET-OMat, screening and relaxations of candidate slabs, 4 runs: from 86 s (at most 96 atoms, 1 face) to 5.8 min (at most 200 atoms, 3 faces) on 16 vCPUs (AMD EPYC), summing to 15 min.", "r²SCAN single point, 29 runs (spin-polarised): from 40 s (20 atoms, 162 k-points) to 28 min (120 atoms, 18 k-points, cell with vacuum) on 16 vCPUs, summing to 4.1 h.", "r²SCAN single point, 2 runs (120 atoms, 60 k-points, spin-polarised, cell with vacuum): 8.4 to 21 min each on 32 vCPUs.", "r²SCAN relaxation in a fixed cell, 14 runs (spin-polarised, cell with vacuum): from 3.0 min (40 atoms, 16 k-points, 13 steps) to 61 min (60 atoms, 49 k-points, 26 steps) on 16 vCPUs, summing to 3.5 h.", "r²SCAN relaxation in a fixed cell (120 atoms, 28 k-points, spin-polarised, cell with vacuum, 15 steps): 26 min on 32 vCPUs (Intel Xeon).", "r²SCAN single point with band energies, 3 runs (spin-polarised): from 13 s (20 atoms, 32 k-points, bands at 1 k-point) to 18 min (100 atoms, 60 k-points, bands at 22 k-points, cell with vacuum) on 16 vCPUs (Intel Xeon), summing to 19 min.", "HSE06 single point with band energies, 2 runs (20 atoms, 32 k-points, bands at 3 k-points, spin-polarised): 2.5 to 3.9 min each on 16 vCPUs (Intel Xeon).", "PBEsol+U single point, 2 runs (20 atoms, 12 k-points, spin-polarised): 13 to 17 s each on 4 vCPUs (Intel Xeon).", "PBEsol+U search for the lowest filling of the orbitals (20 atoms, 12 k-points, spin-polarised, light settings): 21 s on 4 vCPUs (Intel Xeon).", "HSE06 single point, 3 runs (60 atoms, spin-polarised, cell with vacuum): from 12 min (8 k-points) to 30 min (12 k-points) on 16 vCPUs (Intel Xeon), summing to 69 min.", "Together these used 179 vCPU-hours.", "These runs were for 5 cuts of its faces together."]}}